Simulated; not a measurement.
{"formula": "Sc2Ir4AlSi3", "space_group": "P-4m2", "property": "plasma frequency and Fermi velocity", "method": {"name": "r²SCAN", "program": "The DFT code and BoltzTraP2 26.3.1", "known_error": "In our tests on 28 metals, its plasma frequencies missed the measured ones by 13% in the median and were mostly too high, most of all in the magnets Fe and FeSn, at 1.7 and 2.6 times the measured."}, "notes": ["BoltzTraP2 interpolated the bands from 315 irreducible k-points. The sums over the Fermi surface are at 300 K, without spin–orbit coupling. The plasma frequency is Drude's, unscreened. All electrons are taken to have one mean free path λ, which isn't calculated. Correlations that make electrons heavier are left out."], "structure": {"cell": {"a": 3.999, "c": 10.011}, "sites": [["Sc", "2g", 0, 0.5, 0.2447], ["Ir", "1a", 0, 0, 0], ["Ir", "1b", 0.5, 0.5, 0], ["Ir", "2g", 0, 0.5, 0.6404], ["Al", "1c", 0.5, 0.5, 0.5], ["Si", "1d", 0, 0, 0.5], ["Si", "2g", 0, 0.5, 0.8704]], "relaxed_in": "r²SCAN", "starting_structure": "a calculated one from the Alexandria database"}, "values": {"plasma_frequency_eV": 3.82, "rms_fermi_velocity_1e5_m_per_s": 3.7, "resistivity_times_mean_free_path_1e-16_ohm_m2": 14.0, "lowest_plasma_frequency_eV": 3.03, "highest_plasma_frequency_eV": 4.16, "resistivity_times_mean_free_path_along_best_axis_1e-16_ohm_m2": 12.5, "resistivity_times_mean_free_path_along_worst_axis_1e-16_ohm_m2": 18.5}, "ground_state": {"method": "r²SCAN", "program": "dft", "energy_above_hull_meV_per_atom": 84, "magnetic_order": "none"}, "notes_on_the_results": {"notes": ["The plasma frequency is 4.16 eV in the ab plane and 3.03 along c, with a root mean square of 3.82. On their own k-mesh, these sums have 0.65 states per eV and atom at the Fermi level.", "The resistivity times λ is 12.5 × 10⁻¹⁶ Ω m² in the ab plane and 18.5 along c, with a harmonic mean of 14.0."]}, "run_times": {"this_property": ["r²SCAN single point with band energies (10 atoms, 294 k-points, bands at 56 k-points): 19 s on 4 vCPUs (AMD EPYC).", "r²SCAN single point with band energies, 4 runs (10 atoms, 294 k-points): from 12 s (bands at 315 k-points) to 30 s (bands at 320 k-points) on 16 vCPUs, summing to 74 s.", "BoltzTraP2, band interpolation and Boltzmann transport, 3 runs (10 atoms, 7 bands): from 5 s (56 irreducible k-points) to 6 s (315 irreducible k-points) on 4 vCPUs (AMD EPYC), summing to 16 s.", "Together these used 22 vCPU-minutes."]}}